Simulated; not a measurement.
{"formula": "Cs3PbHg2F9", "space_group": "P-3m1", "property": "effective masses", "method": {"name": "r²SCAN without spin–orbit coupling or phonons, as the bare bands' conductivity masses, averaged over each edge's carriers at 300 K", "program": "The DFT code and BoltzTraP2 26.3.1", "known_error": "In our tests against HSE06 with spin–orbit coupling, r²SCAN's mean masses were 8% off for the electrons of 12 semiconductors and 13% off for the holes of nine, which were mostly too light."}, "notes": ["A carrier's mass is the harmonic mean over directions.", "The distance to the next band is the least at one k-point, among the states within 0.1 eV of the edge.", "Spin–orbit coupling on its heavy atoms can change the masses markedly."], "caution": "The crystal's structure or ground state is in some doubt; see the notes after the results.", "structure": {"cell": {"a": 6.591, "c": 8.09}, "sites": [["Cs", "1a", 0, 0, 0], ["Cs", "2d", "1/3", "2/3", 0.3244], ["Pb", "1b", 0, 0, 0.5], ["Hg", "2d", "1/3", "2/3", 0.839], ["F", "3e", 0.5, 0, 0], ["F", "6i", 0.1703, 0.8297, 0.6737]], "relaxed_in": "r²SCAN", "starting_structure": "a calculated one from the Alexandria database"}, "values": {"electron_mass_mₑ": 0.47, "electron_masses_by_direction_mₑ": {"in the ab plane": 0.49, "along c": 0.42}, "electron_density_of_states_mass_mₑ": 0.46, "effective_density_of_conduction_states_at_300_K_per_cm3": 7.8e+18, "conduction_bottom_at": "A", "distance_to_the_next_conduction_band_eV": 2.52, "hole_mass_mₑ": 0.81, "hole_masses_by_direction_mₑ": {"in the ab plane": 0.8, "along c": 0.84}, "hole_density_of_states_mass_mₑ": 1.3, "effective_density_of_valence_states_at_300_K_per_cm3": 3.6e+19, "valence_top_at": "H", "distance_to_the_next_valence_band_eV": 1.56}, "ground_state": {"method": "r²SCAN", "program": "dft", "energy_above_hull_meV_per_atom": 0, "magnetic_order": "none"}, "notes_on_the_results": {"notes": ["The remaining notes are on the crystal's structure and ground state.", "Spin–orbit coupling narrows the gap in r²SCAN little, if at all. In our tests on such compounds of Pb, Bi or Po, that gap was typically 20 to 30% narrower than HSE06's, which may itself be too wide."]}, "run_times": {"this_property": ["r²SCAN single point with band energies (15 atoms, 36 k-points, bands at 31 k-points): 18 s on 4 vCPUs (Intel Xeon).", "r²SCAN single point with band energies, 4 runs (15 atoms, 36 k-points): from 26 s (bands at 163 k-points) to 30 s (bands at 320 k-points) on 16 vCPUs (Intel Xeon), summing to 1.9 min.", "BoltzTraP2, band interpolation and Boltzmann transport (15 atoms, 2 bands, 321 irreducible k-points): 4 s on 4 vCPUs (Intel Xeon).", "Together these used 31 vCPU-minutes."]}}